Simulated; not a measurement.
{"formula": "Y4MgRuZn2", "space_group": "R-3m", "property": "Bader charges", "method": {"name": "r²SCAN, with Bader's analysis of the density", "program": "our DFT code", "known_error": "In our tests on over 100 crystals, our DFT code's and VASP's mean charges of an element differed by 0.01 e in the median, and by about 0.3 e at most, in perchlorates, where our DFT code's match a calculation with all the electrons."}, "notes": ["Sites are numbered by element in the order of the structure's list, and are given only where an element's atoms differ by 0.05 e or more.", "A Bader charge is not an oxidation state: in a salt it's usually smaller, and in an alloy it also counts how the atoms share the space.", "Our own script averages the atoms' charges, and gives any maximum of the density on a bond between two like atoms of a non-metal or metalloid to those atoms.", "Electrons between the atoms, as in an electride, count as an atom's unless the density has a maximum there."], "structure": {"cell": {"a": 5.055, "c": 24.741}, "sites": [["Y", "6c", 0, 0, 0.1329], ["Y", "6c", 0, 0, 0.3859], ["Mg", "3a", 0, 0, 0], ["Ru", "3b", 0, 0, 0.5], ["Zn", "6c", 0, 0, 0.2593]], "relaxed_in": "r²SCAN", "starting_structure": "a calculated one from the Alexandria database"}, "values": {"mean_charges_e": {"Y": 1.39, "Mg": 0.39, "Ru": -2.38, "Zn": -1.8}, "charges_of_unlike_sites_e": {"Y1": 1.44, "Y2": 1.35}, "mean_basin_volumes_Å3": {"Y": 17.8, "Mg": 16.6, "Ru": 32.7, "Zn": 31.1}}, "ground_state": {"method": "r²SCAN", "program": "our DFT code", "energy_above_hull_meV_per_atom": 22, "magnetic_order": "none"}, "run_times": {"this_property": ["Our DFT code, r²SCAN single point with Bader charges (8 atoms, 500 k-points): 18 s on 4 vCPUs (AMD EPYC)."]}}